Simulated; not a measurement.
{"formula": "MgTaNiIr", "space_group": "F-43m", "property": "relaxed structure and formation energy", "method": {"name": "r²SCAN", "program": "dft", "known_error": "On alloys and other crystals with few anions or none in our tests, it missed measured formation enthalpies by 0.05 eV per atom and volumes by 1.5% on average. Its competing phases and elements may have used any of our builds. Put on one zero, their energies agreed within 0.13 meV per atom in nine of ten, but about one magnetic run in fifty ended in another state."}, "notes": ["A learned potential took the relaxation's first steps, and DFT finished it. No distortion of lower symmetry was looked for, except any that an order of spins or orbitals brings, so the crystal may be unstable against one.", "The values with spin–orbit coupling rest on a further run, with no atom moved and the spins started along c. All the others leave it out.", "The hull is built from a list of measured and predicted phases of these elements, in the same method. Most of those were relaxed by a learned potential and then loosely by DFT, which in a few left the potential's cell as it was.", "In our tests the cohesive energies of 22 transition metals missed by 0.4 eV per atom on average, and a compound carries its elements' errors in proportion.", "Our list of phases has no other structure of this formula, so none was compared.", "Its gap is called direct or indirect in the zone of the magnetic cell, which is twice as large as the crystal's primitive cell and folds its bands.", "r²SCAN can choose the wrong magnetic order, or give one to a crystal that really has none."], "caution": "Some of these results are doubtful; see the notes after them.", "values": {"formation_energy_eV_per_atom": -0.439, "energy_above_hull_meV_per_atom": 39, "cohesive_energy_eV_per_atom": 5.8, "band_gap_eV": 0.08, "gap_is_direct": false, "least_direct_gap_eV": 0.38, "density_g_per_cm3": 12.81, "volume_Å3_per_atom": 14.78, "magnetic_order": "antiferromagnetic", "kind_of_order_is_decided_in_this_method": true, "net_moment_μB_per_formula_unit": 0.0, "formation_energy_with_spin_orbit_eV_per_atom": -0.441, "band_gap_with_spin_orbit_eV": 0.0, "dimensions_of_bonding": 3, "is_polar": false, "nearest_neighbours_Å": {"Mg–Ir": 2.68, "Mg–Ni": 2.68, "Ta–Ni": 2.68}, "neighbours": {"Mg": "4 Ni at 2.68 Å, 4 Ir at 2.68 Å and 6 Ta at 3.09 Å", "Ta": "4 Ni at 2.68 Å, 4 Ir at 2.68 Å and 6 Mg at 3.09 Å", "Ni": "4 Mg at 2.68 Å, 4 Ta at 2.68 Å and 6 Ir at 3.09 Å", "Ir": "4 Mg at 2.68 Å, 4 Ta at 2.68 Å and 6 Ni at 3.09 Å"}, "lowest_mixture_of_other_formulas": [{"formula": "TaNi3", "space_group": "I4/mmm", "share_of_atoms": 0.333, "formation_energy_eV_per_atom": -0.341, "structure_is_from": "the Materials Project"}, {"formula": "MgTaIr2", "space_group": "I4/mmm", "share_of_atoms": 0.333, "formation_energy_eV_per_atom": -0.676, "structure_is_from": "OQMD"}, {"formula": "Mg3Ir", "space_group": "P6_3cm", "share_of_atoms": 0.222, "formation_energy_eV_per_atom": -0.35, "structure_is_from": "the Materials Project"}, {"formula": "Ta3Ir", "space_group": "Pm-3n", "share_of_atoms": 0.111, "formation_energy_eV_per_atom": -0.542, "structure_is_by_analogy": true}], "energy_above_that_mixture_meV_per_atom": 39}, "structure": {"cell": {"a": 6.184}, "sites": [["Mg", "4a", 0, 0, 0], ["Ta", "4b", 0.5, 0.5, 0.5], ["Ni", "4c", 0.25, 0.25, 0.25], ["Ir", "4d", 0.75, 0.75, 0.75]], "relaxed_in": "r²SCAN", "before_relaxation": {"source": "a calculated one from the Alexandria database", "space_group": "F-43m", "cell": {"a": 6.226}, "sites": [["Mg", "4a", 0, 0, 0], ["Ta", "4b", 0.5, 0.5, 0.5], ["Ni", "4c", 0.25, 0.25, 0.25], ["Ir", "4d", 0.75, 0.75, 0.75]]}}, "notes_on_the_results": {"notes": ["The formation energy is relative to hcp Mg, bcc Ta, ferromagnetic fcc Ni and fcc Ir.", "With spin–orbit coupling any gap is at most 0.03 eV.", "Calculated moments can open a gap as narrow as this crystal's in one that is really a metal, as r²SCAN's do in TaSe₂, though a real gap may also be wider."]}, "run_times": {"relaxation_and_ground_state": ["The learned potential PET-OMat, first guess at the structure, which DFT may not use (4 atoms): 6 s on 4 vCPUs (AMD EPYC).", "r²SCAN single point, 10 runs: from 5 s (4 atoms, 8×8×8 k-mesh, light settings) to 19 s (8 atoms, 256 k-points, spin-polarised, light settings) on 4 vCPUs (AMD EPYC), summing to 89 s.", "r²SCAN single point (8 atoms, 2,048 k-points, spin-polarised): 21 s on 16 vCPUs (AMD EPYC).", "r²SCAN relaxation, 4 runs (4 atoms): from 9 s (9×9×9 k-mesh, 4 steps) to 19 s (15×15×15 k-mesh, 4 steps) on 4 vCPUs (AMD EPYC), summing to 56 s.", "r²SCAN relaxation (8 atoms, 2,048 k-points, spin-polarised, 5 steps): 39 s on 16 vCPUs (AMD EPYC).", "r²SCAN single point with band energies, 3 runs (8 atoms, 2,048 k-points, spin-polarised): from 19 s (bands at 19 k-points) to 23 s (bands at 180 k-points) on 16 vCPUs (AMD EPYC), summing to 63 s.", "r²SCAN single point with band energies (8 atoms, 256 k-points, bands at 11 k-points, spin-polarised): 23 s on 4 vCPUs (AMD EPYC).", "r²SCAN+SOC single point with band energies (8 atoms, 256 k-points, bands at 11 k-points): 28 s on 16 vCPUs (AMD EPYC).", "Together these used 52 vCPU-minutes."]}}